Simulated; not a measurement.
{"formula": "Sr2Cu5F14", "space_group": "C2/c", "property": "refractive index and optical absorption", "method": {"name": "r²SCAN by independent particles, moved to HSE06's gap, without excitons, local fields, phonons or spin–orbit coupling", "program": "dft", "known_error": "We have no test on magnets, and in our tests on 54 other crystals with direct gaps over 1.2 eV, it missed the refractive index measured below the gap by 3% on average."}, "notes": ["The onsets share the error of HSE06's gap. In our tests on 44 magnetic insulators of 3d metals, HSE06 missed the measured gap, mostly an edge of absorption, by 0.7 eV on average, and was usually too wide.", "Coordinates of k are in the reciprocal axes of the conventional cell.", "The remaining notes are on the crystal's structure and ground state.", "r²SCAN can choose the wrong magnetic order, or give one to a crystal that really has none."], "caution": "Some of these results are doubtful; see the notes after them.", "structure": {"cell": {"a": 17.738, "b": 6.444, "c": 10.307, "beta": 118.35}, "sites": [["Sr", "8f", 0.1692, 0.1183, 0.1382], ["Cu", "4e", 0, 0.1382, 0.25], ["Cu", "8f", 0.0396, 0.3538, 0.642], ["Cu", "8f", 0.176, 0.3841, 0.4938], ["F", "8f", 0.0408, 0.3514, 0.1386], ["F", "8f", 0.044, 0.062, 0.6465], ["F", "8f", 0.0775, 0.351, 0.8976], ["F", "8f", 0.1101, 0.1363, 0.4109], ["F", "8f", 0.1488, 0.3444, 0.6506], ["F", "8f", 0.2207, 0.3673, 0.3598], ["F", "8f", 0.2467, 0.0895, 0.8883]], "relaxed_in": "r²SCAN", "starting_structure": "a calculated one from the Open Quantum Materials Database"}, "values": {"refractive_index_at_long_wavelengths": 1.54, "electronic_permittivity": 2.38, "refractive_index_at_589_nm": 1.56, "refractive_index_at_589_nm_by_polarisation": {"perpendicular to the ab plane": 1.53, "along b": 1.57, "along a": 1.58}, "birefringence_at_long_wavelengths": 0.045, "birefringence_at_589_nm": 0.051, "abbe_number": 51, "onset_of_direct_absorption_at_1_per_μm_eV": 4.7, "onset_above_band_gap_eV": 0.24, "onset_of_direct_absorption_at_10_per_μm_eV": 5.05, "direct_absorption_at_589_nm_per_μm": 0, "efficiency_of_an_ideal_solar_cell_0.5_μm_thick_by_direct_absorption_percent": 0.0}, "ground_state": {"method": "r²SCAN", "program": "dft", "energy_above_hull_meV_per_atom": 22, "magnetic_order": "antiferromagnetic"}, "notes_on_the_results": {"notes": ["Every transition is moved up by 3.26 eV, which makes the least direct gap 4.51 eV, as in HSE06. The band gap in HSE06 is 4.46 eV, and without phonons nothing is absorbed between the two.", "The transition across r²SCAN's least direct gap, at the zone-boundary point k = (1, 0, −0.5), is forbidden or nearly so: its Kane energy 2|p|²/m is under 0.01 eV. No transition at that point up to 3.0 eV higher has a mean Kane energy of 1 eV.", "Some polarisation reaches 1 per μm at 4.69 eV, and at 4.77 eV all of them do, a spread of 0.08 eV. The first polarisation lies at 23° from a and the last at 58° from a, 81° apart.", "Up to 12 eV, the mean ε₂, smoothed by 0.1 eV, has peaks of 0.83 at 5.3 eV, 0.85 at 6.7 eV and 1.3 at 8.9 eV.", "The shift exceeds the gap that it corrects, so the strength of the absorption near the edge is uncertain. Where that absorption is strong, the index is uncertain too, even at long wavelengths. In a magnet one shift for all transitions is crude, and those within an ion's own shell, which colour many such crystals, are missing.", "The remaining notes are on the crystal's structure and ground state.", "Without a U, the gap in r²SCAN of a compound with moments on an open d shell can be several times too narrow."]}, "run_times": {"this_property": ["HSE06 single point with band energies (42 atoms, 16 k-points, bands at 4 k-points, spin-polarised): 2.5 min on 32 vCPUs (Intel Xeon).", "r²SCAN single point with independent-particle optics (42 atoms, 72 k-points, 36-point k-mesh for the optics, 349 bands, k·p interpolation between the k-points, spin-polarised): 2.1 min on 16 vCPUs (AMD EPYC).", "r²SCAN single point with independent-particle optics (42 atoms, 72 k-points, 1 k-point for the optics, 73 empty bands, spin-polarised): 2.0 min on 16 vCPUs (AMD EPYC).", "Together these used 2.4 vCPU-hours."]}}